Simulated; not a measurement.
{"material": "amorphous SiO₂/largely crystalline HfO₂ with an oxide layer of Pa, at 3.6×10¹⁴ cations/cm²", "family": "thinner and thicker dipole layers between amorphous silica and largely crystalline hafnia", "design": {"dopant": "Pa", "codopant": null, "share": 50, "cations": 4}, "added_cations_1e14_per_cm2": {"Pa": 3.63}, "method": "Learned potentials made this structure. NEP89 quenched the two films, and PET-MAD relaxed them, and then, with every mass set to 25 u, melted the middle of the stack at 5000 K, held it at 3200 K for 4.5 ps, cooled it to 1400 K in 9 ps and then to 100 K, and relaxed it. r²SCAN at 500 eV (PAW, Γ point, dipole correction) then relaxed it for up to 12 steps, towards 0.12 eV/Å. Atoms tagged 0 stayed where the potentials put them, and those tagged 2 moved as one body. The undoped stacks' and crystalline oxides' values were calculated beforehand in the DFT code, with the same PAW files. A threshold shift is the vacuum step of a blank, which is the same stack with a layer of HfO₂, less this stack's. The blank's layer has as many cations as this one. What HSE06 adds to the blank is taken from a blank with eight. No cell was tested for whether bonds still join the silica to the hafnia.", "check_against_measurements": "At this dose the method failed its check. With La, Al and Y, mean shifts from the blank were 0.165 V off, where predicting no shift gives 0.166, though the three came out in the measured order. From the stack with no layer, which wasn't the check's zero, they were 0.05 V off. The measured values were interpolated or scaled from other doses, and the other elements and quantities are unchecked at this one. No measured shift was compared for Pa.", "limits": "There is no silicon channel, gate metal or fixed charge, and the layer was put at the interface by hand. The potentials have no explicit long-range electrostatics. PET-MAD's energies favour large dipoles more than r²SCAN's do, so it probably exaggerates differences between layers. The slab's free faces can set its gap. The melt's height is fixed by an assumed volume for each oxide, which the added thickness mostly repeats.", "note": "This is one small glass. Its step scatters from glass to glass by 0.6 to 1.2 V, depending on the layer, so only the mean of many is a prediction. A state's shares are as the DFT code divides it among the atoms, and another division would give other shares.", "zero_of_the_shifts": "The blank only adds HfO₂ to HfO₂, which should shift nothing, yet its vacuum step lies 0.21 ± 0.05 V from that of the stack with no layer, for an unknown cause. So the zero of these shifts is unsure by about that much, and those from the blank were mostly more negative than the measured ones.", "threshold_shift_of_all_cells_V": {"mean": -0.233, "standard_error": 0.067, "cells": 126, "mean_from_the_stack_with_no_layer": -0.027}, "r2SCAN": {"vacuum_step_hafnia_less_silica_eV": -0.849, "slab_gap_eV": 2.906, "highest_filled_state_shares": {"O": 0.96, "Si": 0.0, "Hf": 0.04, "Pa": 0.0}, "lowest_empty_state_shares": {"O": 0.11, "Si": 0.01, "Hf": 0.0, "Pa": 0.88}, "threshold_shift_V": -0.138, "largest_force_left_eV_per_angstrom": 0.304, "dopants": {"Pa": {"effective_coordination_number": 5.65, "oxygen_bond_angstrom": 2.202, "share_of_its_oxygens_on_Si": 0.42, "share_of_its_oxygens_on_Hf": 0.63}}, "Si_O_Si_bridges": 40, "oxygens_on_one_Si": 16, "O_O_bonds": 0}, "structure_from_the_learned_potentials": {"cell_angstrom": [10.5, 10.5, 28.0], "elements": "O O Si O O O O O O Si Si O Si Si Si O O O Si O O O Si O O O Si Si O O Si O O O Si O Si O O Si O O O O O Si O Si O Si Si O O Si Si Si O O O O O Si O O O O Si Si O O O O Hf Hf O Hf O O Hf O Hf O O Hf Hf O Hf O Hf O O O O O O Hf O O O O O Hf O Hf O O Hf Hf O O Hf O O O O O O O O O Hf O O O O Hf O O Hf Hf Hf O O Hf O Hf Hf O O O O O Hf O O O O O O Pa O O Pa Pa O O Pa O", "tags": "10000100011111010100010000011110100100011101110110011100100100010010101011121212111122212122221111112211112121212221212212112212111122222222112211111111111111", "positions_angstrom": [[5.258, 4.47, 10.069], [2.27, 1.735, 8.31], [4.449, 5.534, 6.112], [8.019, 7.15, 5.119], [8.524, 3.012, 6.344], [9.855, 5.317, 10.316], [5.318, 6.712, 5.371], [0.569, 9.319, 8.56], [6.514, 10.289, 7.61], [2.946, 0.827, 9.492], [1.0, 7.598, 11.928], [5.878, 8.767, 9.746], [6.278, 2.104, 17.974], [9.372, 10.209, 15.113], [6.81, 8.898, 8.427], [10.278, 3.207, 18.158], [5.598, 1.404, 5.747], [8.341, 9.036, 9.043], [6.651, 0.181, 6.012], [6.735, 7.722, 7.317], [9.37, 0.597, 7.763], [5.553, 2.737, 11.916], [8.494, 4.187, 7.456], [1.124, 5.967, 8.235], [9.398, 8.479, 6.81], [2.342, 7.92, 7.088], [1.857, 1.486, 6.722], [9.23, 3.8, 10.111], [4.383, 1.071, 10.198], [1.492, 2.808, 12.735], [6.808, 9.992, 13.261], [7.057, 4.287, 8.157], [0.133, 0.542, 14.498], [2.818, 5.676, 6.018], [5.484, 4.293, 8.502], [2.602, 1.696, 15.192], [4.62, 2.615, 6.244], [8.17, 0.663, 5.575], [8.886, 5.684, 7.04], [5.978, 7.999, 11.186], [1.908, 6.515, 12.809], [4.535, 7.921, 11.893], [1.88, 10.378, 6.49], [6.971, 8.538, 12.475], [10.116, 2.682, 10.857], [0.921, 5.594, 9.801], [4.791, 5.529, 7.707], [1.222, 2.803, 11.135], [3.817, 0.989, 12.806], [1.972, 9.331, 7.723], [1.638, 6.504, 6.768], [7.727, 3.865, 10.74], [5.58, 1.33, 16.732], [6.185, 4.076, 11.343], [9.27, 1.555, 6.44], [6.573, 7.714, 5.697], [1.302, 7.021, 10.444], [0.367, 1.914, 6.163], [4.869, 4.063, 5.512], [6.288, 0.353, 11.978], [4.868, 2.918, 7.846], [9.285, 6.987, 6.158], [3.149, 9.836, 8.715], [6.116, 5.082, 12.619], [9.59, 3.572, 8.484], [6.321, 9.27, 5.225], [4.961, 1.261, 11.724], [9.541, 9.507, 8.066], [1.893, 1.339, 10.698], [3.066, 2.214, 5.925], [1.672, 4.209, 10.341], [0.346, 6.641, 5.767], [0.974, 2.009, 16.757], [8.647, 4.441, 18.723], [10.28, 0.402, 19.275], [3.247, 0.619, 21.343], [7.001, 8.9, 18.444], [8.497, 9.711, 20.865], [4.314, 0.42, 15.505], [6.746, 7.306, 22.878], [1.425, 9.667, 18.719], [6.883, 5.522, 19.208], [10.277, 5.638, 19.227], [5.459, 5.359, 14.675], [10.246, 5.867, 21.355], [3.243, 4.493, 22.828], [8.5, 3.202, 22.451], [8.83, 4.371, 13.195], [4.998, 8.454, 22.449], [6.722, 0.888, 19.051], [1.498, 6.983, 21.062], [4.995, 1.738, 21.058], [4.997, 6.985, 21.06], [3.245, 9.743, 22.811], [2.906, 9.704, 14.488], [8.58, 10.061, 18.439], [7.404, 6.2, 14.582], [9.931, 7.52, 12.267], [8.218, 10.343, 13.951], [4.628, 7.459, 18.466], [10.245, 7.305, 22.877], [3.247, 5.866, 21.355], [1.946, 7.948, 17.706], [1.432, 4.421, 18.711], [9.74, 8.629, 15.369], [7.642, 2.977, 17.665], [6.746, 5.869, 21.352], [1.901, 0.786, 13.545], [10.251, 2.052, 22.871], [1.69, 9.008, 12.327], [8.497, 8.457, 22.45], [4.698, 5.562, 16.644], [8.502, 4.461, 20.872], [1.501, 1.737, 21.053], [1.492, 9.709, 20.864], [5.672, 10.074, 14.378], [6.749, 9.749, 22.821], [3.277, 10.42, 19.208], [5.002, 9.71, 20.865], [10.252, 4.495, 22.829], [5.108, 9.339, 18.733], [3.247, 2.049, 22.878], [1.306, 5.364, 16.889], [3.138, 5.448, 19.248], [4.992, 4.459, 20.872], [4.996, 3.202, 22.453], [8.893, 0.315, 16.562], [6.747, 4.496, 22.823], [5.011, 5.111, 18.625], [3.261, 8.013, 13.479], [3.687, 7.429, 16.639], [2.326, 2.912, 17.766], [8.495, 6.986, 21.06], [10.249, 0.618, 21.345], [6.747, 2.055, 22.874], [1.497, 8.453, 22.449], [6.747, 0.62, 21.346], [3.249, 7.303, 22.881], [10.246, 9.747, 22.82], [8.498, 1.737, 21.058], [1.317, 0.131, 17.058], [0.173, 3.31, 15.323], [1.5, 3.202, 22.451], [1.497, 4.458, 20.87], [4.314, 9.386, 16.806], [6.943, 6.72, 10.876], [2.178, 7.08, 15.227], [8.802, 5.504, 16.982], [10.271, 5.875, 14.729], [8.591, 4.137, 15.292], [4.692, 7.299, 14.742], [3.579, 4.591, 14.236], [8.216, 6.34, 12.61], [1.62, 4.898, 14.473], [6.593, 3.77, 15.179], [5.212, 3.18, 18.502], [0.063, 7.148, 16.667], [9.949, 8.546, 18.214]]}, "structure_after_r2SCAN": {"cell_angstrom": [10.5, 10.5, 28.0], "elements": "O O Si O O O O O O Si Si O Si Si Si O O O Si O O O Si O O O Si Si O O Si O O O Si O Si O O Si O O O O O Si O Si O Si Si O O Si Si Si O O O O O Si O O O O Si Si O O O O Hf Hf O Hf O O Hf O Hf O O Hf Hf O Hf O Hf O O O O O O Hf O O O O O Hf O Hf O O Hf Hf O O Hf O O O O O O O O O Hf O O O O Hf O O Hf Hf Hf O O Hf O Hf Hf O O O O O Hf O O O O O O Pa O O Pa Pa O O Pa O", "tags": "10000100011111010100010000011110100100011101110110011100100100010010101011121212111122212122221111112211112121212221212212112212111122222222112211111111111111", "positions_angstrom": [[5.339, 4.43, 10.082], [2.27, 1.735, 8.31], [4.449, 5.534, 6.112], [8.019, 7.15, 5.119], [8.524, 3.012, 6.344], [10.029, 5.254, 10.345], [5.318, 6.712, 5.371], [0.569, 9.319, 8.56], [6.514, 10.289, 7.61], [3.104, 0.833, 9.426], [1.331, 7.425, 11.977], [5.928, 8.696, 9.763], [7.092, 1.776, 17.727], [9.855, 9.868, 14.925], [6.81, 8.898, 8.427], [11.024, 2.883, 18.09], [5.598, 1.404, 5.747], [8.341, 9.044, 9.036], [6.651, 0.181, 6.012], [6.735, 7.722, 7.317], [9.37, 0.597, 7.763], [5.788, 2.594, 11.806], [8.494, 4.187, 7.456], [1.124, 5.967, 8.235], [9.398, 8.479, 6.81], [2.342, 7.92, 7.088], [1.857, 1.486, 6.722], [9.401, 3.731, 10.105], [4.633, 1.052, 9.968], [1.785, 2.851, 12.636], [7.067, 9.893, 13.223], [7.057, 4.287, 8.157], [0.534, 0.171, 14.171], [2.818, 5.676, 6.018], [5.484, 4.293, 8.502], [2.95, 1.539, 14.926], [4.62, 2.615, 6.244], [8.17, 0.663, 5.575], [8.886, 5.684, 7.04], [6.181, 7.867, 11.156], [2.241, 6.31, 12.801], [4.769, 7.63, 11.854], [1.88, 10.378, 6.49], [7.144, 8.399, 12.463], [10.324, 2.612, 10.799], [1.083, 5.544, 9.786], [4.791, 5.529, 7.707], [1.43, 2.762, 11.067], [4.088, 0.697, 12.431], [1.972, 9.331, 7.723], [1.638, 6.504, 6.768], [7.892, 3.776, 10.665], [6.178, 0.758, 16.828], [6.362, 3.959, 11.251], [9.27, 1.555, 6.44], [6.573, 7.714, 5.697], [1.558, 6.917, 10.454], [0.367, 1.914, 6.163], [4.869, 4.063, 5.512], [6.656, 0.243, 11.852], [4.868, 2.918, 7.846], [9.285, 6.987, 6.158], [3.149, 9.836, 8.715], [6.442, 4.977, 12.495], [9.59, 3.572, 8.484], [6.321, 9.27, 5.225], [5.296, 1.094, 11.497], [9.541, 9.507, 8.066], [2.112, 1.291, 10.69], [3.066, 2.214, 5.925], [1.847, 4.139, 10.216], [0.346, 6.641, 5.767], [1.434, 1.579, 16.658], [9.477, 4.145, 18.481], [11.244, 0.218, 18.888], [4.15, 0.358, 21.058], [7.824, 8.699, 18.034], [9.399, 9.449, 20.579], [4.519, 0.2, 15.651], [7.648, 7.044, 22.592], [2.313, 9.391, 18.479], [7.754, 5.266, 18.96], [11.132, 5.378, 18.895], [5.946, 5.065, 14.546], [11.149, 5.605, 21.069], [4.145, 4.231, 22.543], [9.403, 2.94, 22.166], [9.287, 4.344, 12.955], [5.901, 8.192, 22.163], [7.739, 0.709, 18.846], [2.401, 6.721, 20.777], [5.898, 1.476, 20.772], [5.9, 6.723, 20.774], [4.147, 9.482, 22.526], [3.378, 9.553, 14.35], [9.388, 9.815, 18.275], [7.9, 5.918, 14.454], [10.254, 7.377, 12.299], [8.52, 10.02, 13.965], [5.489, 7.206, 18.252], [11.148, 7.043, 22.592], [4.15, 5.604, 21.069], [2.623, 7.533, 17.729], [2.279, 4.074, 18.426], [10.252, 8.314, 15.269], [8.396, 2.722, 17.248], [7.648, 5.608, 21.066], [2.339, 0.466, 13.31], [11.153, 1.791, 22.586], [2.043, 8.828, 12.335], [9.4, 8.195, 22.164], [5.41, 5.199, 16.507], [9.404, 4.2, 20.586], [2.404, 1.475, 20.767], [2.395, 9.447, 20.579], [5.928, 10.193, 14.296], [7.652, 9.487, 22.535], [4.15, 10.182, 18.95], [5.905, 9.448, 20.58], [11.154, 4.233, 22.544], [5.924, 9.121, 18.354], [4.149, 1.788, 22.592], [2.174, 5.0, 16.609], [3.978, 5.162, 18.936], [5.895, 4.197, 20.587], [5.899, 2.94, 22.168], [9.749, 0.12, 16.41], [7.65, 4.234, 22.537], [5.886, 4.805, 18.436], [3.62, 7.763, 13.511], [4.274, 6.984, 16.617], [2.954, 2.482, 17.482], [9.398, 6.724, 20.775], [11.151, 0.356, 21.059], [7.649, 1.794, 22.588], [2.4, 8.191, 22.164], [7.649, 0.358, 21.061], [4.152, 7.041, 22.595], [11.149, 9.485, 22.534], [9.401, 1.475, 20.773], [2.476, -0.15, 16.77], [0.558, 2.93, 15.278], [2.402, 2.94, 22.165], [2.4, 4.196, 20.584], [4.828, 8.948, 16.594], [7.219, 6.671, 10.755], [2.598, 6.995, 15.212], [9.532, 5.256, 16.792], [10.87, 5.478, 14.664], [9.088, 3.942, 15.077], [5.117, 6.973, 14.651], [4.087, 4.336, 14.099], [8.51, 6.196, 12.416], [2.12, 4.44, 14.345], [7.122, 3.45, 14.913], [6.062, 2.881, 18.261], [0.745, 6.853, 16.56], [10.756, 8.33, 18.005]]}, "run_times": ["melt and quench of 2 cells with the learned potential PET-MAD, 64 runs (158 atoms): 2,570 to 5,644 s each on 4 vCPUs (AMD EPYC, Intel Xeon).", "r²SCAN relaxation, 128 runs (158 atoms): 248 to 4,506 s each on 16 vCPUs (AMD EPYC, Intel Xeon).", "HSE06 single point, 4 runs (158 atoms): 393 to 903 s each on 16 vCPUs (AMD EPYC, Intel Xeon)."]}